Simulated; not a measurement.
{"formula": "BaFe12O19", "space_group": "P6_3/mmc", "property": "the electronic and static permittivities, Born charges and optical vibrations at Γ", "method": {"name": "the dielectric response, starting from the crystal as relaxed in r²SCAN", "program": "our DFT code", "run_in": "r²SCAN, with HSE06's ε∞", "as_run": ["Our DFT code calculated the vibrations at Γ and the Born charges in r²SCAN, from the forces and the Berry phases with atoms moved, for the relaxed crystal, in its magnetic order. Perturbation theory here doesn't take that functional with spin, so the electronic permittivity is HSE06's, on the same structure. In our tests HSE06's electronic permittivity was 5% below the measured one in MnO, and 7 to 25% below PBEsol+U's in four oxides."], "by_quantity": ["birefringence: HSE06, on the structure from r²SCAN, of the electrons alone, at long wavelengths; in size", "electronic permittivity: HSE06, on the structure from r²SCAN", "refractive index: HSE06, on the structure from r²SCAN, of the electrons alone, at long wavelengths"], "in_general": "Perturbation theory gives the electronic permittivity and, except in most magnets, the Born charges. Where it can't take the ground state's functional, another stands in. Harmonic vibrations give the ions' part. Against measurements, r²SCAN's electronic permittivity was typically 5% off (HSE06's 2%), at worst 31% high or 66% low, and the top frequency 3%. Across 120 crystals, r²SCAN's static permittivity was typically 4% off below 20, and 21% above. Our DFT code gives the electrons' response and force constants. A repeat uses VASP. Our own scripts take slopes where runs give only forces or Berry phases, impose symmetry and sum rules, find the modes, and apply Gonze and Lee's formulas."}, "notes": ["Our DFT code calculated the vibrations at Γ and the Born charges in r²SCAN, from the forces and the Berry phases with atoms moved, for the relaxed crystal, in its magnetic order. Perturbation theory here doesn't take that functional with spin, so the electronic permittivity is HSE06's, on the same structure. In our tests HSE06's electronic permittivity was 5% below the measured one in MnO, and 7 to 25% below PBEsol+U's in four oxides."], "caution": "Some of these results are doubtful; see the notes after them.", "structure": {"cell": {"a": 5.873, "c": 23.12}, "sites": [["Ba", "2c", "1/3", "2/3", 0.25], ["Fe", "2a", 0, 0, 0], ["Fe", "2b", 0, 0, 0.25], ["Fe", "4f", "1/3", "2/3", 0.5268], ["Fe", "4f", "1/3", "2/3", 0.6903], ["Fe", "12k", 0.1688, 0.3376, 0.1082], ["O", "4e", 0, 0, 0.1514], ["O", "4f", "1/3", "2/3", 0.0549], ["O", "6h", 0.8181, 0.6362, 0.25], ["O", "12k", 0.1574, 0.3148, 0.5519], ["O", "12k", 0.4988, -0.0024, 0.1496]], "relaxed_in": "r²SCAN", "starting_structure": "a measured one from the Crystallography Open Database"}, "values": {"electronic_permittivity": "5.59 (in HSE06, on the structure from r²SCAN)", "static_permittivity": null, "refractive_index": "2.364 (in HSE06, on the structure from r²SCAN)", "birefringence": "0.132 (in HSE06, on the structure from r²SCAN)", "lowest_optical_vibration_at_Γ_in_cm⁻¹": "-34 (in r²SCAN)", "highest_vibration_at_Γ_without_the_longitudinal_shift_in_cm⁻¹": "688 (in r²SCAN)", "highest_vibration_at_Γ_with_the_longitudinal_shift_in_cm⁻¹": 723}, "notes_on_the_results": {"notes": ["Electronic permittivity ε∞, with the ions held: 5.79 in the plane of a and b and 5.18 along c, with a mean of 5.59. Well below the gap and above the vibrations, the mean gives a refractive index of 2.364, and the birefringence is 0.132, with the lower index for a field along c.", "Born charges in e, as means over directions, with their range over an element's sites: Ba +2.85, Fe +3.20 to +4.82, O −2.90 to −2.29.", "The static permittivity is too unsure to count as a result. A polar vibration, at 34i cm⁻¹, is too near zero to tell whether the crystal would distort, since for such a vibration a real frequency under 58 cm⁻¹ can't be told from an imaginary one. From the electrons and the real vibrations alone, the static permittivity would be 21.4 in the plane of a and b and 20.1 along c, with a mean of 21.0.", "Optical vibrations at Γ, without the longitudinal shift, run from 34i to 688 cm⁻¹, and number 189. The lowest one's kinetic energy is 91% Fe, and the highest one's 99% O. With the field that a long polar wave brings, the highest frequency in any direction is 723 cm⁻¹, and that vibration's kinetic energy is 77% O and 23% Fe.", "By site, the lowest vibration's kinetic energy is 89% Fe2.", "For comparison, the crystal was relaxed again and calculated wholly in PBEsol, with a U of 3.5 eV on Fe. Its volume there is 0.6% larger. That gives a mean electronic permittivity of 7.77 and a static one of 39.2, with the lowest vibration at 30 cm⁻¹."], "on_the_method": {"caveats": ["The static permittivity is too unsure to count as a result. A polar vibration, at 34i cm⁻¹, is too near zero to tell whether the crystal would distort, since for such a vibration a real frequency under 58 cm⁻¹ can't be told from an imaginary one."]}}, "run_times": {"this_calculation": ["Our DFT code, r²SCAN finite-difference Γ-point phonons with their ground state (64 atoms, 54 k-points, spin-polarised): 70 min on 16 vCPUs (AMD EPYC).", "Our DFT code, r²SCAN single point with Berry-phase polarisation, 29 runs (64 atoms, 98 k-points, spin-polarised): 5.4 to 39 min each on 32 vCPUs, summing to 7.2 h.", "Our DFT code, HSE06 single point (64 atoms, 16 k-points, spin-polarised): 2.4 min on 16 vCPUs (AMD EPYC).", "Our DFT code, HSE06 DFPT permittivity and Born charges with their ground state (64 atoms, 16 k-points, spin-polarised): 10 h on 32 vCPUs (AMD EPYC).", "Our DFT code, PBEsol+U single point (64 atoms, 16 k-points, spin-polarised): 32 s on 4 vCPUs (AMD EPYC).", "Our DFT code, PBEsol+U single point (64 atoms, 98 k-points, spin-polarised): 39 s on 16 vCPUs (AMD EPYC).", "Our DFT code, PBEsol+U relaxation (64 atoms, 16 k-points, spin-polarised, 5 steps): 24 s on 16 vCPUs (AMD EPYC).", "Our DFT code, PBEsol+U single point with band energies, 3 runs (64 atoms, 98 k-points, spin-polarised): from 64 s (bands at 28 k-points) to 2.0 min (bands at 14 k-points) on 16 vCPUs, summing to 4.8 min.", "Our DFT code, PBEsol+U DFPT Γ-point phonons, permittivity and Born charges with their ground state (64 atoms, 50 k-points, 72-point k-mesh for the field's response in a reduced basis, spin-polarised): 2.8 h on 32 vCPUs (AMD EPYC).", "Together these used 670 vCPU-hours."]}}